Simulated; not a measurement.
{"formula": "Li6Zr6HCl18", "space_group": "P1", "property": "pair of antisites", "of": {"defect": "Li and Zr on each other's sites", "charge": 0}, "method": {"name": "r²SCAN supercell, relaxed in a fixed cell", "program": "dft", "known_error": "It wasn't checked against measurement; in our tests larger cells changed it by up to 0.52 eV, and may change it by more where the two atoms aren't neighbours or leave their sites."}, "notes": ["Two nearby atoms of unlike elements, from among Li and Zr, were exchanged in a ferromagnetic supercell of 62 atoms that repeats every 11.0 Å, and all atoms were relaxed in the fixed cell.", "Only the neutral defect was calculated, though in a crystal with a gap a charged one may cost less.", "An element's sites are numbered in the order in which the structure lists them.", "The remaining notes are on the crystal's structure and ground state.", "r²SCAN can choose the wrong magnetic order, or give one to a crystal that really has none."], "caution": "The crystal's structure or ground state is in some doubt; see the notes after the results.", "structure": {"cell": {"a": 8.899, "b": 9.686, "c": 9.702, "alpha": 110.86, "beta": 107.85, "gamma": 107.77}, "sites": [["Li", "1a", 0, 0, 0], ["Li", "1a", 0.0671, 0.5179, 0.693], ["Li", "1a", 0.2531, 0.372, 0.4439], ["Li", "1a", 0.3321, 0.8987, 0.1466], ["Li", "1a", 0.4472, 0.822, 0.5247], ["Li", "1a", 0.8816, 0.0698, 0.626], ["Zr", "1a", 0.4097, 0.3533, 0.8415], ["Zr", "1a", 0.504, 0.3111, 0.1606], ["Zr", "1a", 0.641, 0.6765, 0.2137], ["Zr", "1a", 0.688, 0.2208, 0.9347], ["Zr", "1a", 0.8284, 0.5843, 0.9829], ["Zr", "1a", 0.9142, 0.5366, 0.2982], ["H", "1a", 0.6702, 0.4378, 0.0778], ["Cl", "1a", 0.0349, 0.7494, 0.8838], ["Cl", "1a", 0.1045, 0.2546, 0.5785], ["Cl", "1a", 0.136, 0.7068, 0.2302], ["Cl", "1a", 0.1928, 0.1841, 0.9122], ["Cl", "1a", 0.2226, 0.635, 0.5644], ["Cl", "1a", 0.2945, 0.1443, 0.2615], ["Cl", "1a", 0.3541, 0.6056, 0.9695], ["Cl", "1a", 0.4063, 0.0852, 0.6575], ["Cl", "1a", 0.4552, 0.5494, 0.3347], ["Cl", "1a", 0.5064, 0.0332, 0.0178], ["Cl", "1a", 0.5617, 0.5028, 0.7143], ["Cl", "1a", 0.5986, 0.9395, 0.3773], ["Cl", "1a", 0.7314, 0.9541, 0.7703], ["Cl", "1a", 0.7666, 0.3929, 0.4319], ["Cl", "1a", 0.8192, 0.8592, 0.1245], ["Cl", "1a", 0.8765, 0.3454, 0.8122], ["Cl", "1a", 0.9206, 0.8065, 0.4879], ["Cl", "1a", 0.9765, 0.2883, 0.1739]], "relaxed_in": "r²SCAN", "starting_structure": "a calculated one from the Materials Project"}, "values": {"energy_to_exchange_two_nearby_atoms_eV": 2.26}, "ground_state": {"method": "r²SCAN", "program": "dft", "energy_above_hull_meV_per_atom": 8, "magnetic_order": "ferromagnetic", "kind_of_order_is_decided_in_this_method": false}, "notes_on_the_results": {"notes": ["The cheapest pair is Li1–Zr6 (5.39 Å), whose exchange takes 2.26 eV.", "The mean distance to the atoms that were nearest to each site goes from 2.55 to 2.60 Å with Zr on Li1's site (5 Cl) and from 2.15 to 3.19 Å with Li on Zr6's site (1 H). The distances that shorten by 0.4 Å or more, to under 3.6 Å, are 1 Li–Li from 3.74 to 3.19 Å and 1 Li–Li from 4.03 to 3.48 Å. One Li atom moves by 0.8 Å.", "The exchanged atoms' moments: Zr +0.6 μB, against +0.0 on its own site. Each is counted in a sphere whose size follows the atom's shortest bond, so part of a change can come from that. The crystal's gap in r²SCAN is 0.46 eV, and the swap leaves 2.0 electrons in it, about 0.3 eV above the valence band. Further filled levels lie up to about 0.1 eV above the valence band. In so small a cell, the swap's energy can lie 0.5 eV from a lone one's.", "A learned potential (PET-OMat) gave DFT its first guesses, and found no other low minimum by pushing the atoms around this pair, leaving aside any in which it goes back. Also relaxed: Li3–Zr3 (5.37 Å), 0.01 eV higher; Li2–Zr4 (5.38 Å), 0.01 eV higher; Li6–Zr2 (5.38 Å), 0.02 eV higher; Li5–Zr5 (5.40 Å), 0.02 eV higher; Li3–Zr1 (3.77 Å), 0.04 eV higher; Li2–Zr6 (3.74 Å), 0.04 eV higher; Li6–Zr3 (3.74 Å), 0.04 eV higher; Li5–Zr4 (3.76 Å), 0.04 eV higher; Li4–Zr2 (3.75 Å), 0.04 eV higher; Li4–Zr5 (3.97 Å), 0.04 eV higher; Li1–Zr5 (3.77 Å), 0.05 eV higher; Li1–Zr2 (3.97 Å), 0.05 eV higher; and 29 more.", "The remaining notes are on the crystal's structure and ground state.", "The crystal's relaxation began in space group R-3 with 31 atoms in the primitive cell, and didn't keep that symmetry.", "In r²SCAN, a gap as narrow as this crystal's is often half the real one, or less."]}, "run_times": {"this_property": ["The learned potential PET-OMat, relaxations of a supercell with an antisite pair (62 atoms, 42 defect positions): 2.2 min on 16 vCPUs (Intel Xeon).", "r²SCAN relaxation in a fixed cell, 43 runs (62 atoms, 8 k-points, spin-polarised): from 57 s (6 steps) to 4.3 min (14 steps) on 16 vCPUs, summing to 91 min.", "r²SCAN single point, 77 runs (spin-polarised): from 23 s (31 atoms, 16 k-points) to 4.8 min (62 atoms, 36 k-points) on 16 vCPUs, summing to 2.4 h.", "Together these used 63 vCPU-hours.", "Its runs, timed or not, include those on the perfect crystal."]}}